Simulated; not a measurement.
{"formula": "LiTlMn2Br6", "space_group": "C2/c", "property": "altermagnetism and spin splitting", "method": {"name": "r²SCAN+U+rVV10 (U = 1.7 eV on Mn)", "program": "dft", "known_error": "Its classing of a given order agreed with a second analysis for all 137 antiferromagnets in our tests, and r²SCAN overstated the largest splitting by 40% in the one metal that we set against photoemission (Yang et al., arXiv:2405.12575)."}, "notes": ["These values belong to the calculated collinear order, which may well not be the real one, and another order would have others.", "In the calculated order, spins are opposed in all of the Mn–Mn pairs at 4.21 Å and in none at 5.36 Å. The real crystal's pattern can be another.", "The remaining notes are on the crystal's structure and ground state.", "In our tests on five chlorides and bromides, the gap in r²SCAN with a U was up to 1.5 eV too narrow.", "With spin–orbit coupling a gap in r²SCAN+U+rVV10 is usually too narrow, so it needn't be nearer the real one than the gap without.", "r²SCAN+U+rVV10 can choose the wrong magnetic order, or give one to a crystal that really has none."], "caution": "Some of these results are doubtful; see the notes after them.", "structure": {"cell": {"a": 14.159, "b": 12.345, "c": 7.779, "beta": 111.69}, "sites": [["Li", "4e", 0, 0.1792, 0.25], ["Tl", "4e", 0, 0.8393, 0.25], ["Mn", "8f", 0.1881, 0.4349, 0.7078], ["Br", "8f", 0.128, 0.2669, 0.5242], ["Br", "8f", 0.1214, 0.0553, 0.1608], ["Br", "8f", 0.1291, 0.4082, 0.9798]], "relaxed_in": "r²SCAN+U+rVV10 (U = 1.7 eV on Mn)", "starting_structure": "a calculated one from the Alexandria database"}, "values": {"is_altermagnet": true, "largest_spin_moment_within_a_sphere_μB": 4.41, "wave_type": "d", "mean_splitting_in_the_top_1_eV_of_filled_states_eV": 0.035, "mean_splitting_in_the_bottom_1_eV_of_empty_states_eV": 0.024, "largest_splitting_in_those_filled_states_eV": 0.185, "is_clearly_below_other_sorts_of_order": false, "best_other_order_less_best_altermagnet_meV_per_magnetic_atom": -0.1}, "ground_state": {"method": "r²SCAN+U+rVV10", "program": "dft", "energy_above_hull_meV_per_atom": 100, "magnetic_order": "antiferromagnetic"}, "notes_on_the_results": {"notes": ["It is an altermagnet, of d-wave type. No translation or inversion takes one spin's atoms to the other's, but a twofold rotation does. So the two spins' bands are split, with a sign that changes across two surfaces through Γ. Of the orders that were searched, the best that isn't an altermagnet lies within 0.5 meV per Mn of it, which is too close to rank. That compares the best order of each sort on the structure and k-points of the search's rougher runs, and so leaves out what each gains by relaxing. An order that alternates from cell to cell is no altermagnet. For each of the 5 distinct ways to double the cell, the one that is most like this order was also run, with no atom moved from this order's own relaxed structure. The lowest of those, which alternates across the (110) planes, lies within 0.5 meV per Mn of it, which is too close to rank. The energy that is given for the best other order counts the lowest of the doubled cells too.", "The splittings leave out spin–orbit coupling, and are between each band and the same band of the other spin at its k-point. A mean splitting is over a mesh of 251 k-points that is skewed to keep off the planes where symmetry allows no splitting. The largest splitting found in the top 1 eV of the filled states is 0.18 eV, between −0.78 and −0.60 eV from the valence top, at a point near k = (0.08, 0.5, 0.17). Bands are paired in order of energy, which understates a splitting where they cross. Here k is in the reciprocal axes of the conventional cell.", "The remaining notes are on the crystal's structure and ground state.", "The crystal's relaxation moved far from the starting structure."]}, "run_times": {"this_property": ["r²SCAN+U+rVV10 single point with band energies (20 atoms, 75 k-points, bands at 125 k-points, spin-polarised): 2.5 min on 16 vCPUs (Intel Xeon).", "r²SCAN+U+rVV10 single point, 6 runs (spin-polarised): from 16 s to 60 s (both of those: 40 atoms, 16 k-points) on 16 vCPUs, summing to 3.5 min.", "Together these used 96 vCPU-minutes."]}}